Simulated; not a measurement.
{"formula": "NaSn2(PO4)3", "space_group": "R-3c", "property": "point defect", "of": {"defect": "Cl on O's site", "site": ["O", "36f", 0.0222, 0.1887, 0.9146]}, "method": {"name": "HSE06 supercell at one k-point, with the atoms held where r²SCAN left them after a search in PBEsol, and corrected for its size", "program": "VASP 6.6.1, with our DFT code for the band gap and the permittivities, and pydefect 0.10.1 for the correction"}, "notes": ["Charges from +1 to −1 were calculated, in a supercell of 108 atoms whose images lie 8.9 Å apart. There, at one mean-value k-point, away from Γ, VASP relaxed twelve defect structures with PBEsol, and then, with r²SCAN, the best at each charge that the defect held. A relaxation stops, often at its first step in the second functional, once it is predicted to gain under 4 meV more in the first or 8 meV in the second, and that gain is counted. One that runs out of steps may have up to 50 meV left. The size correction (after Kumagai and Oba) uses a static permittivity of 6.2 to 6.7 by axis. Of two sites it is on the one that is lowest at a charge of +1, by 0.01 eV in PBEsol. Its other charges were started only there, and on another site its levels may differ.", "VASP then ran HSE06 on three of the defect's structures and on the perfect cell, with the atoms held. Those are the states that were stable in r²SCAN or might become so, and the hybrid hasn't tested any other charge. The valence-band top is the perfect cell's highest level, moved by r²SCAN's step from its k-point to the true top, and the gap of 5.4 eV is HSE06's by our DFT code. These values leave out spin–orbit coupling, which hardly changes the ground state's gap.", "Only the nearest neighbours are listed, so longer bonds may be left out.", "The remaining notes are on the crystal's structure and ground state.", "The gap in r²SCAN is typically 20 to 30% too narrow, by our tests."], "caution": "Some of these results are doubtful; see the notes after them.", "structure": {"cell": {"a": 8.673, "c": 22.231}, "sites": [["Na", "6b", 0, 0, 0], ["Sn", "12c", 0, 0, 0.1452], ["P", "18e", 0.2926, 0, 0.25], ["O", "36f", 0.0182, 0.2053, 0.1929], ["O", "36f", 0.0222, 0.1887, 0.9146]], "relaxed_in": "r²SCAN", "starting_structure": "a calculated one from the Materials Project"}, "values": {"host_band_gap_eV": 5.36, "stable_charges": [1, -1], "transition_levels": [{"charges": "+1/-1", "above_valence_band_eV": 4.03, "below_conduction_band_eV": 1.33}]}, "ground_state": {"method": "r²SCAN", "program": "our DFT code", "energy_above_hull_meV_per_atom": 0, "magnetic_order": "none"}, "notes_on_the_results": {"notes": ["As the Fermi level rises through the gap, the defect's charge goes from +1 to −1. (+1/−1) lies 4.03 eV above the valence-band top and 1.33 eV below the conduction-band bottom. It takes more than one electron at once (negative U), and there the charge 0 lies 0.16 eV higher.", "Counting from the valence-band top, the study from r²SCAN's energies, in the same gap, has (+1/−1) at 3.96 eV.", "At a charge of +1, it has 1 P at 2.07 Å, 1 Sn at 2.68 Å and 1 Na at 2.87 Å, where O had 1 P at 1.53 Å, 1 Sn at 2.04 Å and 1 Na at 2.45 Å, and lies 0.8 Å off the site, and one O atom has moved 0.8 Å away from the defect's site. At a charge of −1, it has 1 Sn at 2.33 Å, 1 Na at 2.62 Å and 1 O at 2.66 Å, where O had 1 P at 1.53 Å, 1 Sn at 2.04 Å, 1 O at 2.44 Å and 1 Na at 2.45 Å (of which 1 P is now 3.34 Å away), and lies 0.9 Å off the site, and one P atom has moved 1.4 Å away from the defect's site.", "HSE06 often makes so wide a gap too narrow, by a few tenths of an eV or, in the widest, by over 2 eV, so levels may lie further from one edge or both than is given, and one just inside the true gap may be missed.", "Another form of this crystal is 1 meV per atom lower, so this one may be unstable to a distortion that this supercell can't hold."], "on_the_method": {"known_error": "Twenty donors' levels were 0.13 eV from measured ones on average, but the eight deeper than 0.1 eV were 0.3 off and the worst 1.2."}}, "run_times": {"this_property": ["Our DFT code, r²SCAN single point (36 atoms, 25 k-points): 17 s on 4 vCPUs (Intel Xeon).", "Our DFT code, HSE06 single point (36 atoms, 16 k-points): 93 s on 16 vCPUs (Intel Xeon).", "Our DFT code, r²SCAN single point with band energies (36 atoms, 50 k-points, bands at 4 k-points): 30 s on 16 vCPUs (Intel Xeon).", "Our DFT code, r²SCAN DFPT Γ-point phonons, permittivity and Born charges with their ground state (36 atoms, 25 k-points, further k-points of its own for the field's response): 47 s on 16 vCPUs (AMD EPYC).", "pydefect, finite-size charge corrections, 14 runs: 2 to 4 s each on 4 vCPUs (AMD EPYC), summing to 39 s.", "Its runs, timed or not, include those on the perfect crystal, and the semilocal search for the defect's structures."]}}